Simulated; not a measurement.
{"formula": "TlIn2Br4", "space_group": "C2/m", "property": "electric field gradients and quadrupole couplings", "method": {"name": "r²SCAN+rVV10", "program": "dft", "known_error": "In our tests on 74 crystals, 83 quadrupole couplings of various elements lay typically 10% from the measured ones, and within 25% four times in five, though small ones can be far off."}, "notes": ["The gradients are for atoms at rest. Vzz is the tensor's principal value of largest size. A coupling is the size of eQVzz/h, for the isotope's tabulated quadrupole moment Q (Stone, IAEA, INDC(NDS)-0833, 2021). A site's number counts its element's sites in the structure's order.", "Spin–orbit coupling is left out, which can move the gradients at and beside Tl and In. In our tests it moved some heavy elements' by next to nothing, and Bi's in Bi₂Se₃ by over half.", "We haven't compared a gradient at Tl with measurement, so the known error doesn't cover it.", "The remaining notes are on the crystal's structure and ground state.", "Without spin–orbit coupling, the gap in r²SCAN+rVV10 of a halide of Tl or Pb is typically about 10% too narrow."], "caution": "The crystal's structure or ground state is in some doubt; see the notes after the results.", "structure": {"cell": {"a": 13.237, "b": 10.326, "c": 9.875, "beta": 132.05}, "sites": [["Tl", "4i", 0.3815, 0, 0.6087], ["In", "2a", 0, 0, 0], ["In", "2c", 0, 0, 0.5], ["In", "4e", 0.25, 0.25, 0], ["Br", "4i", 0.2633, 0, 0.8153], ["Br", "4i", 0.3125, 0, 0.2457], ["Br", "8j", 0.0646, 0.1767, 0.3651]], "relaxed_in": "r²SCAN+rVV10", "starting_structure": "a calculated one from the Alexandria database"}, "values": {"sites": {"Tl": {"Vzz_1e21_V_per_m2": -11.9, "asymmetry": 0.21}, "In1": {"Vzz_1e21_V_per_m2": -9.87, "asymmetry": 0.42, "isotope": "115In", "quadrupole_coupling_size_MHz": 184, "highest_NQR_line_MHz": 30.3}, "In2": {"Vzz_1e21_V_per_m2": 1.72, "asymmetry": 0.79, "isotope": "115In", "quadrupole_coupling_size_MHz": 32.1, "highest_NQR_line_MHz": 5.08}, "In3": {"Vzz_1e21_V_per_m2": 4.27, "asymmetry": 0.47, "isotope": "115In", "quadrupole_coupling_size_MHz": 79.7, "highest_NQR_line_MHz": 13.1}, "Br1": {"Vzz_1e21_V_per_m2": 21.5, "asymmetry": 0.19, "Vzz_axis": "towards a neighbouring In", "isotope": "79Br", "quadrupole_coupling_size_MHz": 160, "highest_NQR_line_MHz": 80.6}, "Br2": {"Vzz_1e21_V_per_m2": -3.26, "asymmetry": 0.46, "Vzz_axis": "along b", "isotope": "79Br", "quadrupole_coupling_size_MHz": 24.4, "highest_NQR_line_MHz": 12.6}, "Br3": {"Vzz_1e21_V_per_m2": 22.7, "asymmetry": 0.08, "Vzz_axis": "towards a neighbouring In", "isotope": "79Br", "quadrupole_coupling_size_MHz": 170, "highest_NQR_line_MHz": 85.0}}}, "ground_state": {"method": "r²SCAN+rVV10", "program": "dft", "energy_above_hull_meV_per_atom": 89, "magnetic_order": "none"}, "notes_on_the_results": {"notes": ["By Löwdin's projections, Br1's p orbital along the axis of Vzz holds 1.67 electrons, and the two across it 1.83 each on average; Br2's p orbital along the axis of Vzz holds 1.82 electrons, and the two across it 1.76 each on average; Br3's p orbital along the axis of Vzz holds 1.65 electrons, and the two across it 1.85 each on average. These counts move charge from anions to cations, so they compare only between sites with like neighbours, and to about 0.03 electron. In our tests an imbalance of under 0.2 electron followed the gradient poorly.", "The remaining notes are on the crystal's structure and ground state.", "The crystal's relaxation moved far from the starting structure."]}, "run_times": {"this_property": ["r²SCAN+rVV10 single point with electric field gradients (14 atoms, 72 k-points): 16 s on 16 vCPUs (Intel Xeon).", "r²SCAN+rVV10 single point (14 atoms, 72 k-points): 19 s on 16 vCPUs (Intel Xeon).", "Together these used 9.3 vCPU-minutes."]}}